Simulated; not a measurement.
{"formula": "AuIn2Se4", "space_group": "I-4", "property": "Bader charges", "method": {"name": "r²SCAN+rVV10, with Bader's analysis of the density", "program": "our DFT code", "known_error": "In our tests on over 100 crystals, our DFT code's and VASP's mean charges of an element differed by 0.01 e in the median, and by about 0.3 e at most, in perchlorates, where our DFT code's match a calculation with all the electrons."}, "notes": ["A Bader charge is not an oxidation state: in a salt it's usually smaller, and in an alloy it also counts how the atoms share the space.", "Our own script averages the atoms' charges, and gives any maximum of the density on a bond between two like atoms of a non-metal or metalloid to those atoms.", "Electrons between the atoms, as in an electride, count as an atom's unless the density has a maximum there.", "The values leave out spin–orbit coupling."], "values": {"mean_charges_e": {"Au": 0.04, "In": 1.09, "Se": -0.56}, "mean_basin_volumes_Å3": {"Au": 25.9, "In": 20.8, "Se": 30.4}}, "structure": {"cell": {"a": 5.66, "c": 11.799}, "sites": [["Au", "2a", 0, 0, 0], ["In", "2b", 0, 0, 0.5], ["In", "2c", 0, 0.5, 0.25], ["Se", "8g", 0.2167, 0.2769, 0.8627]], "relaxed_in": "r²SCAN+rVV10", "starting_structure": "a calculated one from the Alexandria database"}, "ground_state": {"method": "r²SCAN+rVV10", "program": "our DFT code", "energy_above_hull_meV_per_atom": 120, "magnetic_order": "none"}, "run_times": {"this_property": ["Our DFT code, r²SCAN+rVV10 single point with Bader charges (7 atoms, 432 k-points): 74 s on 4 vCPUs (Intel Xeon)."]}}